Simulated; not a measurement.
{"material": "amorphous Sc₀.₈Ta₀.₂O₁.₇ on Ge", "family": "amorphous insulators on silicon, germanium and other cubic channels", "design": {"channel": "Ge", "host": "Sc", "guest": "Ta", "share": 0.2, "nitrogen": 0}, "what": "one cell of amorphous Sc₀.₈Ta₀.₂O₁.₇", "formula": "Sc32Ta8O68", "method": "Quenched from the melt with the learned potential PET-MAD, which also gave the vibrations, and relaxed with its cell in r²SCAN (our DFT code). The gap with vibrations is from one snapshot, so its difference from the gap at rest is noisy. A gap is at Γ. It passes over one filled level for every 20 anions, and up to as many empty ones that are spread over fewer than ten atoms. The number of empty levels that are passed over is 0 in r²SCAN, 1 in HSE06, and in dielectric-dependent PBE0 1 at rest and 3 in the snapshot. So those four gaps may not all end on the same level. With no empty level passed over in each, and the same filled ones, the gaps would be 4.25, 5.36, 6.02 and 5.57 eV. Our DFT code is version 0.2.0, and VASP is version 6.6.1, in our patched build r10. PET-MAD gives forces in two ways, as the gradient of its energy and by a quicker direct prediction, which needn't agree with it. This cell was quenched with the gradient, and the glasses in the method's own check against measurements with the direct forces. The optical permittivity is from r²SCAN in VASP.", "check_against_measurements": {"summary": "This method failed its check, against internal photoemission from one group on 12 channels and photoemission from seven groups on silicon. Between channels, a change in the insulator's conduction edge over the channel's valence edge was 0.68 eV off (root mean square), where 0.5 was allowed and predicting no change gives 0.70. A change of insulator was 0.69 eV off for electrons, against 0.64, and 0.87 for holes, against 0.92. Without silica, both were about twice as far off as predicting no change. Against internal photoemission, the conduction edges of insulators other than silica lay 0.5 eV too low on silicon, on average, and 0.5 eV too high on germanium. Barriers for holes were 0.7 eV too high on average, and Al₂O₃'s and HfO₂'s on silicon 0.9 to 2.3 eV too high. Nine of the alloy channels weren't compared, SiGe among them. The channel's gap, which the barrier for electrons subtracts, is unchecked, as are the density, the permittivity and the bonds.", "properties": {}}, "caveats": ["By our own rule, a cell is partly crystallised if its cations' strongest Bragg peak is over half a perfect crystal's. Glassy ones have 0.15 to 0.4 of it, and some lie between.", "The hybrid's gaps of these glasses can miss those of real films by about 2 eV either way. Silica's is 9.9 eV against a measured 8.9 (Afanas'ev and Stesmans, 2000)."], "quench_ps": 14.4, "partly_crystallised": false, "density_g_cm3": 4.8, "optical_permittivity_zz": 4.206, "gap_ev": {"r2scan": 4.248, "hse06": 5.441, "dielectric_dependent_pbe0": 6.094, "dielectric_dependent_pbe0_with_vibrations": 6.024}, "cations": {"Sc": {"anions_around": 5.969, "median_bond_angstrom": 2.114}, "Ta": {"anions_around": 5.875, "median_bond_angstrom": 1.99}}, "largest_force_left_ev_angstrom": 0.039, "structure_from_learned_potential": {"lattice_angstrom": [[11.106, 0.0, 0.0], [0.0, 11.106, 0.0], [0.0, 0.0, 11.106]], "sites_fractional": [["O", 0.8892, 0.5187, 0.587], ["O", 0.8489, 0.2511, 0.138], ["Sc", 0.7619, 0.6276, 0.6668], ["O", 0.6126, 0.3862, 0.8856], ["O", 0.1865, 0.3702, 0.4265], ["O", 0.2519, 0.6367, 0.2684], ["O", 0.2563, 0.9628, 0.1349], ["O", 0.4293, 0.782, 0.8645], ["O", 0.5097, 0.2142, 0.0481], ["Sc", 0.6703, 0.2795, 0.7542], ["O", 0.5373, 0.299, 0.3959], ["Sc", 0.8685, 0.3268, 0.5784], ["O", 0.637, 0.7099, 0.778], ["Ta", 0.6566, 0.5775, 0.132], ["O", 0.8533, 0.2849, 0.757], ["Ta", 0.8873, 0.0093, 0.5662], ["O", 0.5037, 0.925, 0.0389], ["Ta", 0.9947, 0.1664, 0.1106], ["Sc", 0.3004, 0.4686, 0.5552], ["O", 0.2025, 0.0716, 0.4768], ["O", 0.8415, 0.831, 0.2708], ["O", 0.7934, 0.4687, 0.0487], ["Ta", 0.3478, 0.5601, 0.1294], ["Sc", 0.0809, 0.6178, 0.1893], ["Sc", 0.2955, 0.7217, 0.7479], ["Sc", 0.5328, 0.5343, 0.8185], ["O", 0.7116, 0.1616, 0.9117], ["O", 0.9574, 0.1609, 0.5434], ["Ta", 0.8014, 0.7171, 0.3847], ["O", 0.0911, 0.8005, 0.2005], ["Sc", 0.6326, 0.8946, 0.5537], ["Sc", 0.4886, 0.2608, 0.231], ["Ta", 0.2677, 0.8207, 0.2261], ["Sc", 0.1607, 0.9732, 0.7084], ["Sc", 0.0262, 0.4803, 0.4374], ["O", 0.3555, 0.5417, 0.7306], ["O", 0.3998, 0.5217, 0.9713], ["O", 0.1843, 0.8662, 0.8525], ["O", 0.9747, 0.6565, 0.3892], ["Sc", 0.1497, 0.228, 0.5434], ["O", 0.2141, 0.8626, 0.3885], ["O", 0.1875, 0.5274, 0.0654], ["Sc", 0.6009, 0.4346, 0.4972], ["Sc", 0.0228, 0.2599, 0.8056], ["O", 0.586, 0.0898, 0.2616], ["O", 0.4422, 0.5275, 0.4763], ["O", 0.1567, 0.1594, 0.7278], ["Sc", 0.833, 0.02, 0.8497], ["Sc", 0.9314, 0.5257, 0.9548], ["O", 0.6417, 0.8117, 0.3713], ["Sc", 0.6229, 0.1438, 0.4371], ["O", 0.028, 0.4523, 0.2452], ["O", 0.0135, 0.7398, 0.6657], ["Sc", 0.5503, 0.0771, 0.9293], ["O", 0.3286, 0.7412, 0.0799], ["O", 0.1402, 0.2548, 0.0732], ["O", 0.6687, 0.7719, 0.0999], ["O", 0.5078, 0.6121, 0.2122], ["Sc", 0.0964, 0.01, 0.3419], ["Sc", 0.0143, 0.7726, 0.8422], ["O", 0.9687, 0.1405, 0.9402], ["O", 0.7917, 0.7771, 0.5503], ["O", 0.5154, 0.1767, 0.767], ["O", 0.1551, 0.6316, 0.8236], ["O", 0.0549, 0.4244, 0.8657], ["O", 0.3228, 0.2919, 0.6176], ["Sc", 0.8491, 0.4078, 0.2349], ["Sc", 0.3239, 0.8978, 0.9741], ["O", 0.9867, 0.0078, 0.1616], ["O", 0.3521, 0.0723, 0.9115], ["O", 0.1521, 0.5799, 0.5486], ["O", 0.3583, 0.4089, 0.2032], ["O", 0.9763, 0.9816, 0.7232], ["Sc", 0.2395, 0.4787, 0.8894], ["O", 0.474, 0.7941, 0.5503], ["Sc", 0.5795, 0.9136, 0.2216], ["Sc", 0.3531, 0.938, 0.5098], ["O", 0.6369, 0.4808, 0.6743], ["Sc", 0.1946, 0.3126, 0.252], ["O", 0.9964, 0.9177, 0.4688], ["Sc", 0.9294, 0.8397, 0.1157], ["O", 0.0535, 0.3651, 0.6279], ["O", 0.8882, 0.6151, 0.8116], ["O", 0.3373, 0.0274, 0.678], ["O", 0.2341, 0.8287, 0.615], ["Sc", 0.3155, 0.1966, 0.0368], ["O", 0.9041, 0.8807, 0.9401], ["O", 0.7874, 0.5947, 0.2441], ["Sc", 0.0323, 0.5474, 0.6982], ["O", 0.064, 0.184, 0.2832], ["O", 0.6102, 0.6097, 0.9704], ["O", 0.7584, 0.0185, 0.4541], ["O", 0.2975, 0.3, 0.8764], ["Ta", 0.5928, 0.7905, 0.9331], ["O", 0.7522, 0.9979, 0.6793], ["O", 0.8702, 0.3765, 0.4033], ["Sc", 0.0953, 0.7568, 0.5086], ["O", 0.9786, 0.6704, 0.0438], ["O", 0.6284, 0.4054, 0.1787], ["Sc", 0.5044, 0.6894, 0.4072], ["O", 0.3234, 0.1892, 0.2191], ["O", 0.6929, 0.2721, 0.5679], ["O", 0.6722, 0.5969, 0.4479], ["Ta", 0.3459, 0.1844, 0.7488], ["O", 0.4274, 0.842, 0.2989], ["O", 0.5157, 0.0251, 0.5083], ["Sc", 0.6825, 0.3051, 0.0259], ["O", 0.6683, 0.9311, 0.8834]]}, "structure_after_r2scan": {"lattice_angstrom": [[11.092, 0.105, -0.374], [0.105, 10.981, 0.101], [-0.374, 0.101, 11.302]], "sites_fractional": [["O", 0.8953, 0.5182, 0.5885], ["O", 0.847, 0.2597, 0.1333], ["Sc", 0.7686, 0.6298, 0.6513], ["O", 0.6231, 0.389, 0.8737], ["O", 0.1809, 0.3672, 0.4309], ["O", 0.2525, 0.6579, 0.2775], ["O", 0.2575, 0.9775, 0.1067], ["O", 0.4342, 0.7809, 0.8542], ["O", 0.5169, 0.2138, 0.0485], ["Sc", 0.6728, 0.2705, 0.7543], ["O", 0.5554, 0.3136, 0.3825], ["Sc", 0.8704, 0.3171, 0.5842], ["O", 0.6547, 0.703, 0.7834], ["Ta", 0.6538, 0.5824, 0.1201], ["O", 0.8609, 0.238, 0.7511], ["Ta", 0.8841, 0.0004, 0.568], ["O", 0.5193, 0.9113, 0.0433], ["Ta", 0.989, 0.1675, 0.114], ["Sc", 0.3133, 0.4677, 0.5554], ["O", 0.1941, 0.0668, 0.4934], ["O", 0.8392, 0.8346, 0.2669], ["O", 0.7825, 0.482, 0.0467], ["Ta", 0.3487, 0.564, 0.1509], ["Sc", 0.0736, 0.6212, 0.2046], ["Sc", 0.2897, 0.706, 0.7464], ["Sc", 0.5478, 0.5408, 0.7982], ["O", 0.7153, 0.1632, 0.9164], ["O", 0.9577, 0.1501, 0.5358], ["Ta", 0.8026, 0.7231, 0.3797], ["O", 0.0848, 0.8092, 0.1806], ["Sc", 0.6351, 0.9004, 0.5439], ["Sc", 0.4909, 0.2776, 0.2209], ["Ta", 0.2537, 0.8367, 0.2133], ["Sc", 0.1626, 0.9636, 0.6771], ["Sc", 0.0222, 0.4766, 0.4462], ["O", 0.3846, 0.552, 0.7097], ["O", 0.3764, 0.4901, 0.0089], ["O", 0.1929, 0.8579, 0.8348], ["O", 0.9791, 0.659, 0.3894], ["Sc", 0.1506, 0.2308, 0.5514], ["O", 0.2032, 0.8822, 0.3705], ["O", 0.1774, 0.5107, 0.1068], ["Sc", 0.6112, 0.4417, 0.4936], ["Sc", 0.0349, 0.2485, 0.8149], ["O", 0.5767, 0.1013, 0.2651], ["O", 0.4503, 0.5308, 0.4731], ["O", 0.154, 0.1427, 0.7246], ["Sc", 0.8319, 0.0321, 0.8438], ["Sc", 0.9115, 0.5394, 0.9479], ["O", 0.6406, 0.8164, 0.3609], ["Sc", 0.622, 0.1529, 0.4373], ["O", 0.0158, 0.4553, 0.2605], ["O", 0.0521, 0.7368, 0.6645], ["Sc", 0.5533, 0.0776, 0.9365], ["O", 0.3155, 0.7417, 0.0813], ["O", 0.1326, 0.262, 0.0749], ["O", 0.7159, 0.7489, 0.0619], ["O", 0.5142, 0.6267, 0.2107], ["Sc", 0.0753, 0.0187, 0.3583], ["Sc", 0.0135, 0.7968, 0.8247], ["O", 0.9768, 0.1334, 0.9466], ["O", 0.8045, 0.79, 0.5454], ["O", 0.5115, 0.1827, 0.7761], ["O", 0.177, 0.5972, 0.8334], ["O", 0.0269, 0.4218, 0.8755], ["O", 0.3173, 0.2923, 0.6313], ["Sc", 0.8406, 0.4091, 0.2423], ["Sc", 0.3323, 0.8848, 0.9614], ["O", 0.9641, 0.0112, 0.1698], ["O", 0.3633, 0.0626, 0.9105], ["O", 0.1574, 0.5689, 0.5551], ["O", 0.3619, 0.4274, 0.2506], ["O", 0.978, 0.9648, 0.7254], ["Sc", 0.2103, 0.4488, 0.9398], ["O", 0.4877, 0.7994, 0.5391], ["Sc", 0.5612, 0.9309, 0.2287], ["Sc", 0.3559, 0.9417, 0.5028], ["O", 0.6563, 0.4834, 0.6701], ["Sc", 0.1931, 0.332, 0.2481], ["O", 0.0047, 0.9113, 0.4876], ["Sc", 0.9097, 0.8363, 0.1045], ["O", 0.051, 0.3555, 0.6409], ["O", 0.9019, 0.6368, 0.7987], ["O", 0.3416, 0.0235, 0.6774], ["O", 0.2549, 0.8199, 0.5986], ["Sc", 0.2918, 0.1623, 0.0466], ["O", 0.906, 0.8866, 0.934], ["O", 0.7758, 0.5942, 0.2563], ["Sc", 0.0429, 0.5444, 0.7074], ["O", 0.0731, 0.1864, 0.277], ["O", 0.5664, 0.6098, 0.9718], ["O", 0.7566, 0.0206, 0.4488], ["O", 0.262, 0.2775, 0.8828], ["Ta", 0.6037, 0.789, 0.92], ["O", 0.7507, 0.9984, 0.6734], ["O", 0.8632, 0.3713, 0.4103], ["Sc", 0.1104, 0.7488, 0.5025], ["O", 0.967, 0.6612, 0.0579], ["O", 0.6273, 0.4092, 0.1697], ["Sc", 0.504, 0.6935, 0.4014], ["O", 0.3251, 0.2066, 0.2105], ["O", 0.6908, 0.2717, 0.5725], ["O", 0.6791, 0.6097, 0.4607], ["Ta", 0.3403, 0.173, 0.7593], ["O", 0.4146, 0.8596, 0.2989], ["O", 0.5133, 0.0344, 0.5021], ["Sc", 0.6774, 0.3075, 0.0237], ["O", 0.6646, 0.9381, 0.8739]]}, "run_times": ["r²SCAN and HSE06 on the channel's crystal in our DFT code (8 atoms): 44 s on 16 vCPUs (Intel Xeon).", "melt and quench of the insulator on the channel with PET-MAD, 10 runs (228 atoms): 744 to 1,160 s each on 16 vCPUs (Intel Xeon).", "r²SCAN relaxation of the stack in our DFT code, 10 runs (228 atoms): 250 to 627 s each on 16 vCPUs (Intel Xeon).", "melt, quench and vibrations of the glass with PET-MAD, on its energy's gradient, 6 runs (108 atoms): 2,922 to 3,204 s each on 4 vCPUs (Intel Xeon).", "r²SCAN relaxation of the glass in our DFT code, 6 runs (108 atoms): 87 to 781 s each on 16 vCPUs (AMD EPYC, Intel Xeon).", "levels of the glass in our DFT code, once with HSE06 and twice with dielectric-dependent PBE0, 6 runs (108 atoms): 212 to 793 s each on 16 vCPUs (AMD EPYC, Intel Xeon)."]}